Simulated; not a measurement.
{"formula": "NaNd3GeS7", "space_group": "P6_3", "property": "surface energy and band edges", "of": {"face": "(1 1 -2 0)", "termination": "Nd, with S at 0.33 Å beneath it as cut"}, "method": {"name": "r²SCAN on a slab, with HSE06 for the band edges that are marked so", "program": "our DFT code", "known_error": "In our tests on ten faces, ionisation energies were on average 0.4 eV off in HSE06 and 0.8 in r²SCAN, and up to 1.1 and 1.7 too low (MgO), and seven faces' affinities 0.3 and 0.4 eV off on average, and up to 0.9 and 1.2; the surface energy is untested."}, "notes": ["The band edges are the crystal's own, and leave out the face's states in the gap.", "The cut parts a slightly buckled plane of atoms, and a face that ends in the whole plane can have very different values.", "The cut breaks 15.4 Nd–S (2.88 to 3.19 Å) bonds per nm², for the two new faces together.", "The band edges leave out the 4f levels of Nd, which may really lie in the gap and set the ionisation energy or the affinity.", "The slab is bare and stoichiometric. A learned potential (PET-OMat) chose its cut and starting positions, from which r²SCAN relaxed it, with its middle held. A reconstruction may have been missed.", "The remaining notes are on the crystal's structure and ground state.", "Nd is calculated as trivalent, with its 4f electrons held in the core, so their moment and levels are left out. Its PAW file is pslibrary's, regenerated with an added f projector that was set by agreement with VASP.", "The gap in r²SCAN is usually too narrow, but the 4f levels that are left out, above all Pr's and Tb's, can really lie inside a wide gap, and make the real one narrower still."], "structure": {"cell": {"a": 10.282, "c": 5.846}, "sites": [["Na", "2a", 0, 0, 0], ["Nd", "6c", 0.127, 0.3603, 0.2702], ["Ge", "2b", "1/3", "2/3", 0.8542], ["S", "2b", "1/3", "2/3", 0.4806], ["S", "6c", 0.0915, 0.2576, 0.7482], ["S", "6c", 0.1075, 0.5874, 0.0082]], "relaxed_in": "r²SCAN", "starting_structure": "a calculated one from the Materials Project", "slab": {"atoms": 72, "thickness_A": 15.4, "surface_cell": {"a": 5.85, "b": 17.81, "gamma": 90.0}}}, "values": {"surface_energy_J_per_m2": 0.89, "ionisation_energy_eV": 4.77, "electron_affinity_eV": 2.4, "ionisation_energy_hse06_eV": 5.1, "electron_affinity_hse06_eV": 2.18, "gap_at_face_eV": 1.38, "filled_surface_states_above_valence_top_eV": 0.41, "empty_surface_states_below_conduction_bottom_eV": 0.57, "tensile_surface_stress_averaged_over_directions_N_per_m": 0.0, "outer_atoms_move_out_from_slab_middle_A": {"Nd": -0.32}}, "ground_state": {"method": "r²SCAN", "program": "our DFT code", "energy_above_hull_meV_per_atom": 3, "magnetic_order_without_4f_moments": "none"}, "notes_on_the_results": {"notes": ["Another cut of this face gives 0.83 J/m²."]}, "run_times": {"this_property": ["The learned potential PET-OMat, first guess at the structure, which DFT may not use (24 atoms): 9 s on 4 vCPUs (AMD EPYC).", "The learned potential PET-OMat, screening and relaxations of candidate slabs, 4 runs (at most 128 atoms): from 78 s (1 face) to 7.2 min (13 faces) on 16 vCPUs (AMD EPYC), summing to 13 min.", "Our DFT code, r²SCAN relaxation in a fixed cell, 10 runs (cell with vacuum): from 25 s (48 atoms, 4 k-points, 6 steps) to 99 s (72 atoms, 9 k-points, 8 steps) on 16 vCPUs (AMD EPYC), summing to 8.1 min.", "Our DFT code, r²SCAN single point, 23 runs: from 14 s (48 atoms, 6 k-points, cell with vacuum) to 13 min (120 atoms, 30 k-points, cell with vacuum) on 16 vCPUs (AMD EPYC), summing to 45 min.", "Our DFT code, r²SCAN single point, 7 runs: from 15 s (24 atoms, 20 k-points) to 42 s (48 atoms, 4 k-points, cell with vacuum) on 4 vCPUs (AMD EPYC), summing to 3.5 min.", "Our DFT code, r²SCAN single point with band energies, 5 runs (72 atoms, cell with vacuum): from 55 s (9 k-points, bands at 6 k-points) to 2.6 min (8 k-points, bands at 18 k-points) on 16 vCPUs (AMD EPYC), summing to 9.0 min.", "Our DFT code, r²SCAN single point with band energies, 2 runs (24 atoms, bands at 1 k-point): 15 s (16 k-points) and 25 s (36 k-points) on 4 vCPUs (AMD EPYC).", "Our DFT code, HSE06 single point with band energies (24 atoms, 36 k-points, bands at 3 k-points): 3.6 min on 32 vCPUs (AMD EPYC).", "Our DFT code, HSE06 single point, 5 runs (48 atoms, cell with vacuum): from 12 min (3 k-points) to 35 min (6 k-points) on 16 vCPUs (AMD EPYC), summing to 99 min.", "Together these used 49 vCPU-hours.", "These runs were for 8 cuts of its faces together."]}}